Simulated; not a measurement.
{"formula": "GeAt4O12", "space_group": "P-1", "property": "point defect", "of": {"defect": "Al on Ge's site"}, "method": {"name": "DD-RSH-CAM supercell at one k-point, with the atoms held where r²SCAN left them after a search in PBEsol, and corrected for its size", "program": "VASP 6.6.1, with our DFT code for the band gap and the permittivities, and pydefect 0.10.1 for the correction", "known_error": "Four deep acceptors' levels were 0.4 to 1.2 eV deeper than measured."}, "notes": ["Charges from +3 to −1 were calculated, in a supercell of 68 atoms whose images lie 10.1 Å apart. There, at one mean-value k-point, away from Γ, VASP relaxed 14 defect structures with PBEsol, and then, with r²SCAN, the best at each charge that the defect held. A relaxation stops, often at its first step in the second functional, once it is predicted to gain under 4 meV more in the first or 8 meV in the second, and that gain is counted. One that runs out of steps may have up to 50 meV left. The size correction (after Kumagai and Oba) uses a static permittivity of 14 to 34 by axis.", "Only the nearest neighbours are listed, so longer bonds may be left out.", "In our tests on nine oxides of Zn, Cd or main-group metals, DD-RSH-CAM's gap was always wider than the measured one, by 0.7 eV on average. So this gap may be too wide, and levels may lie nearer one edge or both than is given.", "The remaining notes are on the crystal's structure and ground state.", "Nearly all the compounds of At from which the hull is built are copies of like elements' compounds, so a missing competing phase is likelier than usual.", "Spin–orbit coupling, left out unless a result names it, is strong in At. In our r²SCAN tests it raised four astatides' formation energies by 0.2 eV per At atom, lowered KAtF₄'s by as much, and narrowed the astatides' gaps by up to 0.9 eV.", "The gap in r²SCAN is typically 20 to 30% too narrow, by our tests.", "With spin–orbit coupling a gap in r²SCAN is usually too narrow, so it needn't be nearer the real one than the gap without."], "caution": "Some of these results are doubtful; see the notes after them.", "values": {"host_band_gap_eV": 4.1, "stable_charges": null, "transition_levels": [{"charges": "+2/-1", "above_valence_band_eV": null, "below_conduction_band_eV": null}]}, "structure": {"cell": {"a": 5.065, "b": 6.019, "c": 8.132, "alpha": 88.39, "beta": 87.1, "gamma": 89.83}, "sites": [["Ge", "1a", 0, 0, 0], ["At", "2i", 0.0113, 0.7181, 0.3345], ["At", "2i", 0.4894, 0.7794, 0.728], ["O", "2i", 0.1593, 0.2391, 0.8773], ["O", "2i", 0.1894, 0.0426, 0.1934], ["O", "2i", 0.179, 0.5712, 0.6087], ["O", "2i", 0.2694, 0.1092, 0.5484], ["O", "2i", 0.2723, 0.8001, 0.9319], ["O", "2i", 0.3437, 0.4954, 0.2167]], "relaxed_in": "r²SCAN", "starting_structure": "a guess, made by putting other elements into another crystal's structure, with its cell estimated from like compounds, by learned potentials and a fit to DFT's volumes"}, "ground_state": {"method": "r²SCAN", "program": "our DFT code", "energy_above_hull_meV_per_atom": 58, "magnetic_order": "none"}, "notes_on_the_results": {"notes": ["VASP then ran DD-RSH-CAM on five of the defect's structures and on the perfect cell, with the atoms held. Those are the states that were stable in r²SCAN or might become so, and the hybrid hasn't tested any other charge. The valence-band top is the perfect cell's highest level, moved by r²SCAN's step from its k-point to the true top, and the gap of 4.1 eV is DD-RSH-CAM's by our DFT code. These values leave out spin–orbit coupling, which narrows the ground state's gap by 0.44 eV. DD-RSH-CAM's share of exact exchange falls from 100% at short range to 19% at long range, which is the inverse of the crystal's electronic permittivity, and is half way between at 0.4 Å.", "The study in r²SCAN has these doubts. The closed shell at a charge of +1 came out unstable beside a stable open one, from whose structure it wasn't started. So a lower form or spin of it may have been missed, and its energy and levels aren't settled. The hybrid ran only on its structures, so a level beside a charge of +1 isn't settled here either.", "As the Fermi level rises through the gap, the defect's charge seems to go from +2 to −1. (+2/−1) isn't settled, and came out 1.20 eV above the valence-band top and 2.90 eV below the conduction-band bottom. It takes more than one electron at once (negative U), and there the charge +1 lies 0.42 eV higher and 0 lies 0.45 eV higher.", "Counting from the valence-band top, the study from r²SCAN's energies, in HSE06's gap of 3.3 eV, has (+2/−1) at 0.64 eV. That puts (+2/−1) 2.66 eV below HSE06's conduction-band bottom. Not all of that study's levels are settled.", "At a charge of −1, it has 6 O at 1.89 to 1.93 Å, where Ge had 6 O at 1.90 Å. At a charge of +2, with one unpaired electron and 91% of the atoms' spin on two O, it has 6 O at 1.76 to 2.03 Å, where Ge had 6 O at 1.90 Å, and lies 0.3 Å off the site, and one O atom has moved 0.9 Å off its site, and two O have formed a bond of 1.37 Å.", "At a charge of +2, DD-RSH-CAM leaves a force of 2.3 eV/Å, net of any in the perfect cell, on an atom, so that state might gain up to some tenths of an eV by relaxing."]}, "run_times": {"this_property": ["Our DFT code, r²SCAN DFPT permittivity and Born charges with their ground state (17 atoms, 72 k-points, 384-point k-mesh for the field's response in a reduced basis): 5.1 min on 16 vCPUs (AMD EPYC).", "Our DFT code, RPA@r²SCAN dielectric matrix at one q-point with its ground state (17 atoms, 2 k-points, 1,032 empty bands, 150 eV screening cutoff): 21 s on 16 vCPUs (Intel Xeon).", "Our DFT code, DD-RSH-CAM single point (17 atoms, 40 k-points): 2.3 min on 16 vCPUs (Intel Xeon).", "Our DFT code, DD-RSH-CAM's screened stand-in single point with band energies (17 atoms, 40 k-points, bands at 2 k-points): 96 s on 16 vCPUs (AMD EPYC).", "Our DFT code, r²SCAN single point (17 atoms, 40 k-points): 19 s on 4 vCPUs (Intel Xeon).", "Our DFT code, HSE06 single point with band energies (17 atoms, 40 k-points, bands at 2 k-points): 2.3 min on 16 vCPUs (Intel Xeon).", "Our DFT code, r²SCAN single point with band energies (17 atoms, 80 k-points, bands at 4 k-points): 17 s on 16 vCPUs (Intel Xeon).", "Our DFT code, r²SCAN DFPT Γ-point phonons, permittivity and Born charges with their ground state (17 atoms, 72 k-points, 384-point k-mesh for the field's response in a reduced basis): 45 min on 16 vCPUs (Intel Xeon).", "pydefect, finite-size charge corrections, 24 runs: 1 to 4 s each on 4 vCPUs, summing to 63 s.", "Its runs, timed or not, include those on the perfect crystal, and the semilocal search for the defect's structures."]}}